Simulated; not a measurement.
{"formula": "Gd2Mn3Cu9P7", "space_group": "P-6", "property": "optical response and colour of a metal", "method": {"name": "r²SCAN", "program": "dft", "known_error": "In our tests on 21 metals, its reflectance near 633 nm missed the measured one by 4 percentage points in the median, but by 19 to 28 in copper, TiN and AuAl₂, and in an earlier test by 38 in VN."}, "notes": ["The spectrum is that of independent particles, without local fields or spin–orbit coupling. The free electrons' damping isn't calculated, but taken as 0.1 eV. The transitions between bands are smeared by 0.1 eV, and their lifetimes, which would smooth peaks and dips, are left out.", "A reflectance is a flat surface's at normal incidence, and the colour is that of its mirror reflection in daylight. They and ε are means over polarisations. The film is free-standing and has that mean ε, and the sunlight is AM1.5G. The sphere is far smaller than the wavelength, and a value for a range is a mean over photon energy.", "The remaining notes are on the crystal's structure and ground state.", "r²SCAN can give a metal moments that are too large, or that the real one lacks, and can choose the wrong order."], "caution": "Some of these results are doubtful; see the notes after them.", "structure": {"cell": {"a": 9.539, "c": 3.792}, "sites": [["Gd", "1a", 0, 0, 0], ["Gd", "1d", "1/3", "2/3", 0.5], ["Mn", "3j", 0.4466, 0.206, 0], ["Cu", "3j", 0.0948, 0.7203, 0], ["Cu", "3k", 0.0435, 0.2854, 0.5], ["Cu", "3k", 0.5015, 0.4497, 0.5], ["P", "1f", "2/3", "1/3", 0.5], ["P", "3j", 0.082, 0.4582, 0], ["P", "3k", 0.2473, 0.2078, 0.5]], "relaxed_in": "r²SCAN", "starting_structure": "a measured one from the Crystallography Open Database"}, "values": {"unscreened_plasma_energy_of_free_electrons_eV": null, "polarisation_of_plasmon_and_onset": "none, as they are those of the mean ε", "lowest_plasmon_eV": null, "interband_onset_eV": null, "reflectance_percent": {"450 nm": 46, "550 nm": 49, "633 nm": 50, "650 nm": 50}, "permittivity_at_633_nm": {"ε1": 9.6, "ε2": 21}, "interband_ε2": {"0.5 eV": 12, "0.75 eV": 12, "1 eV": 17, "1.25 eV": 20, "1.5 eV": 24, "2 eV": 21, "3 eV": 15, "5 eV": 8.7}, "colour_CIELAB": {"L*": 76, "a*": 0, "b*": 3, "C*": 3}, "sunlight_absorbed_by_an_opaque_piece_percent": 51, "daylight_through_a_10_nm_film_percent": 23, "width_of_hyperbolic_range_eV": 0.0, "absorption_of_a_small_sphere_in_water_um2_per_um3": {"400 to 700 nm": 12, "700 to 1350 nm": 3.2}, "mean_interband_ε2_from_800_to_2500_nm": 17}, "ground_state": {"method": "r²SCAN", "program": "dft", "energy_above_hull_meV_per_atom": 0, "magnetic_order": "ferrimagnetic", "kind_of_order_is_decided_in_this_method": false}, "notes_on_the_results": {"notes": ["In this method it is a semimetal, whose few free carriers depend on how the Fermi level is smeared. Their plasma energy comes out about 1.1 eV (0.9 across c and 1.5 along c), which is too rough to count as a value, and the plasmon gets none either.", "Up to 8 eV, the mean ε₂ of the transitions between bands has a local peak of 24 at 1.5 eV. It is already over 1 at 0.3 eV, the lowest energy that is looked at, so no onset is given.", "At 633 nm, depending on the polarisation, it reflects 52% across c and 48% along c, a contrast of 5 points by the unrounded values.", "The absorption of a small sphere of it in water has no strong, clear peak between 0.5 and 5 eV, but rises to 49 μm² per μm³ by 5 eV. The sphere's plasmon needs ε₁ near −3.5 and a small ε₂.", "From 6.45 eV to 6.70 eV, ε₁ is negative for one polarisation and positive for another, and that is the widest of several such stretches. But to count as hyperbolic it has to be larger in size than ε₂ in both, and no such range is 0.05 eV wide. Within that stretch it comes nearest at 6.56 eV, where ε is −0.27 + 8.5i across c and 0.23 + 7.8i along c.", "r²SCAN puts the filled d bands of Cu too high, so any transitions from them begin too low, in a true metal by some tenths of an eV. These are the figures of the magnetic order that is given, and can change much with that order. The plasma energy and colour can be far off if the moments are false. Its magnetic order, with its orbitals, has less symmetry than the structure, and so adds to any difference between polarisations. Domains, or warmth, would average that part out. r²SCAN misplaces the f levels of Gd, so the transitions from or to them are unreliable.", "The remaining notes are on the crystal's structure and ground state.", "The magnetic order is undecided, since the lowest states are too close to rank with confidence.", "A non-collinear magnetic order, of which none was calculated, is likely to be lower.", "In its magnetic order, a distortion shifts atoms by up to 0.04 Å, which is averaged out in the structure that is given."]}, "run_times": {"this_property": ["r²SCAN single point with independent-particle optics (21 atoms, 468 k-points, 131 empty bands, k·p interpolation between the k-points, spin-polarised): 4.1 h on 16 vCPUs (AMD EPYC)."]}}